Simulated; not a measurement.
{"formula": "Mg2Pt3Ge2", "space_group": "R3m", "property": "electric field gradients and quadrupole couplings", "method": {"name": "r²SCAN", "program": "dft", "known_error": "These runs use's own PAW data, which differ from the ground state's."}, "notes": ["The gradients are for atoms at rest. Vzz is the tensor's principal value of largest size. A coupling is the size of eQVzz/h, for the isotope's tabulated quadrupole moment Q (Stone, IAEA, INDC(NDS)-0833, 2021). A site's number counts its element's sites in the structure's order.", "Spin–orbit coupling is left out, which can move the gradients at and beside Pt. In our tests it moved some heavy elements' by next to nothing, and Bi's in Bi₂Se₃ by over half."], "caution": "Some of these results are doubtful; see the notes after them.", "structure": {"cell": {"a": 4.376, "c": 21.038}, "sites": [["Mg", "3a", 0, 0, 0], ["Mg", "3a", 0, 0, 0.4846], ["Pt", "3a", 0, 0, 0.1229], ["Pt", "3a", 0, 0, 0.6171], ["Pt", "3a", 0, 0, 0.8701], ["Ge", "3a", 0, 0, 0.2486], ["Ge", "3a", 0, 0, 0.7414]], "relaxed_in": "r²SCAN", "starting_structure": "a calculated one from the Open Quantum Materials Database"}, "values": {"sites": {"Mg1": {"Vzz_1e21_V_per_m2": -1.96, "asymmetry": 0.0, "isotope": "25Mg", "quadrupole_coupling_size_MHz": 9.45, "highest_NQR_line_MHz": 2.83}, "Mg2": {"Vzz_1e21_V_per_m2": 2.12, "asymmetry": 0.0, "isotope": "25Mg", "quadrupole_coupling_size_MHz": 10.2, "highest_NQR_line_MHz": 3.06}, "Pt1": {"Vzz_1e21_V_per_m2": 1.51, "asymmetry": 0.0, "Vzz_axis": "along c (along its bonds to Ge and Mg)"}, "Pt2": {"Vzz_1e21_V_per_m2": -3.67, "asymmetry": 0.0, "Vzz_axis": "along c (along its bonds to Ge and Mg)"}, "Pt3": {"Vzz_1e21_V_per_m2": 5.55, "asymmetry": 0.0, "Vzz_axis": "along c (along its bonds to Ge and Mg)"}, "Ge1": {"Vzz_1e21_V_per_m2": 3.11, "asymmetry": 0.0, "isotope": "73Ge", "quadrupole_coupling_size_MHz": 14.7, "highest_NQR_line_MHz": 2.46}, "Ge2": {"Vzz_1e21_V_per_m2": -4.14, "asymmetry": 0.0, "isotope": "73Ge", "quadrupole_coupling_size_MHz": 19.6, "highest_NQR_line_MHz": 3.27}}}, "ground_state": {"method": "r²SCAN", "program": "dft", "energy_above_hull_meV_per_atom": 118, "magnetic_order": "none"}, "notes_on_the_results": {"notes": ["At Pt1, a coarser mesh of k-points changes the gradient by 8%.", "By Löwdin's projections in the DFT code, Pt1's d orbitals hold 9.22 electrons, and dxy + dx²−y² − (dxz + dyz)/2 − dz² is +0.09, with z along the axis of Vzz; Pt2's d orbitals hold 9.20 electrons, and dxy + dx²−y² − (dxz + dyz)/2 − dz² is −0.08, with z along the axis of Vzz; Pt3's d orbitals hold 9.19 electrons, and dxy + dx²−y² − (dxz + dyz)/2 − dz² is +0.02, with z along the axis of Vzz. These counts move charge from anions to cations, so they compare only between sites with like neighbours, and to about 0.03 electron. A positive imbalance makes Vzz more positive, but uneven p orbitals, which aren't counted, often outweigh it.", "The gradient at Pt1, Pt2 and Pt3 is what is left of large parts that cancel.", "At Mg1, Mg2, Ge1 and Ge2, a coarser mesh of k-points may change the gradient by up to a quarter, or by 0.04 × 10²¹ V/m² where it is small.", "We haven't compared a gradient at Pt1, Pt2 and Pt3 with measurement, so the known error doesn't cover it."]}, "run_times": {"this_property": ["r²SCAN single point with electric field gradients (7 atoms, 4,000 k-points): 1.7 min on 4 vCPUs (Intel Xeon).", "r²SCAN single point with electric field gradients on a coarser k-mesh as a check (7 atoms, 1,728 k-points): 59 s on 4 vCPUs (Intel Xeon).", "r²SCAN single point (7 atoms, 864 k-points): 21 s on 4 vCPUs (Intel Xeon).", "Together these used 12 vCPU-minutes."]}}